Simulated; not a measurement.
{"series": "Responses to fields and strains: AlN with 12 X on cation sites, in a cell of 48 formula units, with the dopants filling whole columns along c, stress-free", "what_changes": "the element X", "about": "These values are gathered from the members' own records, and the series may have further members that aren't given here. A pair of members is compared in the methods that have both. The methods disagree on it if two put it in opposite orders, each by more than any stated margin, and it's otherwise too close to tell if one is within that margin. Signs are counted likewise. A percentage is null where the mean size is within the margin. Agreement between methods doesn't show that they're right.", "quantities": [{"quantity": "the wurtzite phase's static permittivity along c", "methods_and_checks": ["DFT, for one domain at 0 K, from structures that the learned potential PET-MAD proposed. Each functional has its own relaxations. Against measurements, the static permittivity of stress-free cells in r²SCAN+rVV10 had errors of −35 to +15% (9 values) in AlN and its alloys."], "members": [{"member": "Sc", "r²SCAN+rVV10": 11.77, "r²SCAN": 11.8, "PBEsol": 12.54, "LDA": 12.29, "HSE06": 11.67}, {"member": "B", "r²SCAN+rVV10": 9.87, "r²SCAN": 9.91, "PBEsol": 10.38, "LDA": 10.07, "HSE06": 9.7}, {"member": "Y", "r²SCAN+rVV10": 11.88, "r²SCAN": 11.94, "PBEsol": 12.63, "LDA": 12.34, "HSE06": 11.89}, {"member": "La", "r²SCAN+rVV10": 14.06, "r²SCAN": 14.16, "PBEsol": 15.09, "LDA": 14.83, "HSE06": 13.7}, {"member": "In", "r²SCAN+rVV10": 10.15, "r²SCAN": 10.2, "PBEsol": 10.81, "LDA": 10.46, "HSE06": 9.99}], "agreement": {"margin": 0.05, "all methods": {"on_each_member's_sign": {"agree": 5, "disagree": 0}, "on_each_pair's_order": {"agree": 9, "disagree": 0, "too_close_to_tell": 1}}, "r²SCAN against r²SCAN+rVV10": {"on_each_member's_sign": {"agree": 5, "disagree": 0}, "on_each_pair's_order": {"agree": 10, "disagree": 0}, "mean_difference": 0.056, "mean_absolute_difference_as_percent_of_the_mean_size": 0.5, "mean_absolute_difference_in_changes_between_members_as_percent_of_their_mean_size": 1.6}, "PBEsol against r²SCAN+rVV10": {"on_each_member's_sign": {"agree": 5, "disagree": 0}, "on_each_pair's_order": {"agree": 10, "disagree": 0}, "mean_difference": 0.744, "mean_absolute_difference_as_percent_of_the_mean_size": 6.4, "mean_absolute_difference_in_changes_between_members_as_percent_of_their_mean_size": 11.4}, "LDA against r²SCAN+rVV10": {"on_each_member's_sign": {"agree": 5, "disagree": 0}, "on_each_pair's_order": {"agree": 9, "disagree": 0, "too_close_to_tell": 1}, "mean_difference": 0.452, "mean_absolute_difference_as_percent_of_the_mean_size": 3.9, "mean_absolute_difference_in_changes_between_members_as_percent_of_their_mean_size": 13.4}, "HSE06 against r²SCAN+rVV10": {"on_each_member's_sign": {"agree": 5, "disagree": 0}, "on_each_pair's_order": {"agree": 10, "disagree": 0}, "mean_difference": -0.156, "mean_absolute_difference_as_percent_of_the_mean_size": 1.4, "mean_absolute_difference_in_changes_between_members_as_percent_of_their_mean_size": 8.0}}}, {"quantity": "the wurtzite phase's e33, in C/m²", "methods_and_checks": ["DFT, for one domain at 0 K, from structures that the learned potential PET-MAD proposed. Each functional has its own relaxations. Against measurements, the constants e of stress-free cells in r²SCAN+rVV10 had errors of −13 to +24% (14 values) in AlN and its alloys."], "members": [{"member": "Sc", "r²SCAN+rVV10": 2.21, "r²SCAN": 2.13, "PBEsol": 2.3, "LDA": 2.41, "HSE06": 2.23}, {"member": "B", "r²SCAN+rVV10": 1.2, "r²SCAN": 1.12, "PBEsol": 1.46, "LDA": 1.54, "HSE06": 1.35}, {"member": "Y", "r²SCAN+rVV10": 1.81, "r²SCAN": 1.76, "PBEsol": 1.93, "LDA": 1.99, "HSE06": 1.86}, {"member": "La", "r²SCAN+rVV10": 0.79, "r²SCAN": 0.75, "PBEsol": 0.93, "LDA": 0.96, "HSE06": 0.83}, {"member": "In", "r²SCAN+rVV10": 1.39, "r²SCAN": 1.34, "PBEsol": 1.39, "LDA": 1.44, "HSE06": 1.36}], "agreement": {"margin": 0.015, "all methods": {"on_each_member's_sign": {"agree": 5, "disagree": 0}, "on_each_pair's_order": {"agree": 9, "disagree": 1}}, "r²SCAN against r²SCAN+rVV10": {"on_each_member's_sign": {"agree": 5, "disagree": 0}, "on_each_pair's_order": {"agree": 10, "disagree": 0}, "mean_difference": -0.06, "mean_absolute_difference_as_percent_of_the_mean_size": 4.1, "mean_absolute_difference_in_changes_between_members_as_percent_of_their_mean_size": 3.2}, "PBEsol against r²SCAN+rVV10": {"on_each_member's_sign": {"agree": 5, "disagree": 0}, "on_each_pair's_order": {"agree": 9, "disagree": 1}, "mean_difference": 0.122, "mean_absolute_difference_as_percent_of_the_mean_size": 8.2, "mean_absolute_difference_in_changes_between_members_as_percent_of_their_mean_size": 16.5}, "LDA against r²SCAN+rVV10": {"on_each_member's_sign": {"agree": 5, "disagree": 0}, "on_each_pair's_order": {"agree": 9, "disagree": 1}, "mean_difference": 0.188, "mean_absolute_difference_as_percent_of_the_mean_size": 12.7, "mean_absolute_difference_in_changes_between_members_as_percent_of_their_mean_size": 17.7}, "HSE06 against r²SCAN+rVV10": {"on_each_member's_sign": {"agree": 5, "disagree": 0}, "on_each_pair's_order": {"agree": 9, "disagree": 0, "too_close_to_tell": 1}, "mean_difference": 0.046, "mean_absolute_difference_as_percent_of_the_mean_size": 3.9, "mean_absolute_difference_in_changes_between_members_as_percent_of_their_mean_size": 11.3}}}, {"quantity": "the wurtzite phase's d33 with its plane clamped, in pm/V", "methods_and_checks": ["DFT, for one domain at 0 K, from structures that the learned potential PET-MAD proposed. Each functional has its own relaxations. Against measurements, the constants d of stress-free cells in r²SCAN+rVV10 had errors of −22 to +28% (9 values) in AlN and its alloys."], "members": [{"member": "Sc", "r²SCAN+rVV10": 8.44, "r²SCAN": 8.12, "PBEsol": 9.72, "LDA": 9.91, "HSE06": 8.62}, {"member": "B", "r²SCAN+rVV10": 3.13, "r²SCAN": 2.96, "PBEsol": 3.98, "LDA": 4.0, "HSE06": 3.44}, {"member": "Y", "r²SCAN+rVV10": 6.35, "r²SCAN": 6.21, "PBEsol": 7.47, "LDA": 7.33, "HSE06": 6.65}, {"member": "La", "r²SCAN+rVV10": 2.48, "r²SCAN": 2.37, "PBEsol": 3.14, "LDA": 3.08, "HSE06": 2.6}, {"member": "In", "r²SCAN+rVV10": 4.03, "r²SCAN": 3.9, "PBEsol": 4.29, "LDA": 4.22, "HSE06": 3.94}], "agreement": {"margin": 0.05, "all methods": {"on_each_member's_sign": {"agree": 5, "disagree": 0}, "on_each_pair's_order": {"agree": 10, "disagree": 0}}, "r²SCAN against r²SCAN+rVV10": {"on_each_member's_sign": {"agree": 5, "disagree": 0}, "on_each_pair's_order": {"agree": 10, "disagree": 0}, "mean_difference": -0.174, "mean_absolute_difference_as_percent_of_the_mean_size": 3.6, "mean_absolute_difference_in_changes_between_members_as_percent_of_their_mean_size": 3.0}, "PBEsol against r²SCAN+rVV10": {"on_each_member's_sign": {"agree": 5, "disagree": 0}, "on_each_pair's_order": {"agree": 10, "disagree": 0}, "mean_difference": 0.834, "mean_absolute_difference_as_percent_of_the_mean_size": 17.1, "mean_absolute_difference_in_changes_between_members_as_percent_of_their_mean_size": 16.5}, "LDA against r²SCAN+rVV10": {"on_each_member's_sign": {"agree": 5, "disagree": 0}, "on_each_pair's_order": {"agree": 10, "disagree": 0}, "mean_difference": 0.822, "mean_absolute_difference_as_percent_of_the_mean_size": 16.8, "mean_absolute_difference_in_changes_between_members_as_percent_of_their_mean_size": 19.4}, "HSE06 against r²SCAN+rVV10": {"on_each_member's_sign": {"agree": 5, "disagree": 0}, "on_each_pair's_order": {"agree": 10, "disagree": 0}, "mean_difference": 0.164, "mean_absolute_difference_as_percent_of_the_mean_size": 4.1, "mean_absolute_difference_in_changes_between_members_as_percent_of_their_mean_size": 6.5}}}, {"quantity": "the wurtzite phase's thickness coupling kt², in %", "methods_and_checks": ["DFT, for one domain at 0 K, from structures that the learned potential PET-MAD proposed. Each functional has its own relaxations. Against measurements, the coupling of stress-free cells in r²SCAN+rVV10 had errors of −4 to +94% (7 values) in AlN and its alloys."], "members": [{"member": "Sc", "r²SCAN+rVV10": 15.2, "r²SCAN": 14.2, "PBEsol": 16.7, "LDA": 18.0, "HSE06": 15.7}, {"member": "B", "r²SCAN+rVV10": 4.1, "r²SCAN": 3.6, "PBEsol": 5.9, "LDA": 6.5, "HSE06": 5.1}, {"member": "Y", "r²SCAN+rVV10": 9.8, "r²SCAN": 9.4, "PBEsol": 11.4, "LDA": 11.8, "HSE06": 10.5}, {"member": "La", "r²SCAN+rVV10": 1.5, "r²SCAN": 1.4, "PBEsol": 2.1, "LDA": 2.2, "HSE06": 1.7}, {"member": "In", "r²SCAN+rVV10": 5.9, "r²SCAN": 5.5, "PBEsol": 5.9, "LDA": 6.2, "HSE06": 5.7}], "agreement": {"margin": 0.15, "all methods": {"on_each_member's_sign": {"agree": 5, "disagree": 0}, "on_each_pair's_order": {"agree": 9, "disagree": 1}}, "r²SCAN against r²SCAN+rVV10": {"on_each_member's_sign": {"agree": 5, "disagree": 0}, "on_each_pair's_order": {"agree": 10, "disagree": 0}, "mean_difference": -0.48, "mean_absolute_difference_as_percent_of_the_mean_size": 6.6, "mean_absolute_difference_in_changes_between_members_as_percent_of_their_mean_size": 5.7}, "PBEsol against r²SCAN+rVV10": {"on_each_member's_sign": {"agree": 5, "disagree": 0}, "on_each_pair's_order": {"agree": 9, "disagree": 0, "too_close_to_tell": 1}, "mean_difference": 1.1, "mean_absolute_difference_as_percent_of_the_mean_size": 15.1, "mean_absolute_difference_in_changes_between_members_as_percent_of_their_mean_size": 13.9}, "LDA against r²SCAN+rVV10": {"on_each_member's_sign": {"agree": 5, "disagree": 0}, "on_each_pair's_order": {"agree": 9, "disagree": 1}, "mean_difference": 1.64, "mean_absolute_difference_as_percent_of_the_mean_size": 22.5, "mean_absolute_difference_in_changes_between_members_as_percent_of_their_mean_size": 20.2}, "HSE06 against r²SCAN+rVV10": {"on_each_member's_sign": {"agree": 5, "disagree": 0}, "on_each_pair's_order": {"agree": 10, "disagree": 0}, "mean_difference": 0.44, "mean_absolute_difference_as_percent_of_the_mean_size": 7.1, "mean_absolute_difference_in_changes_between_members_as_percent_of_their_mean_size": 8.8}}}, {"quantity": "the wurtzite phase's C33, in GPa", "methods_and_checks": ["DFT, for one domain at 0 K, from structures that the learned potential PET-MAD proposed. Each functional has its own relaxations. Against measurements, the stiffness of stress-free cells in r²SCAN+rVV10 had errors of −16 to +14% (19 values) in AlN and its alloys."], "members": [{"member": "Sc", "r²SCAN+rVV10": 261.0, "r²SCAN": 263.0, "PBEsol": 236.0, "LDA": 243.0, "HSE06": 258.0}, {"member": "B", "r²SCAN+rVV10": 384.0, "r²SCAN": 380.0, "PBEsol": 366.0, "LDA": 386.0, "HSE06": 391.0}, {"member": "Y", "r²SCAN+rVV10": 285.0, "r²SCAN": 284.0, "PBEsol": 259.0, "LDA": 272.0, "HSE06": 280.0}, {"member": "La", "r²SCAN+rVV10": 319.0, "r²SCAN": 316.0, "PBEsol": 297.0, "LDA": 313.0, "HSE06": 317.0}, {"member": "In", "r²SCAN+rVV10": 345.0, "r²SCAN": 343.0, "PBEsol": 324.0, "LDA": 342.0, "HSE06": 346.0}], "agreement": {"margin": 1.5, "all methods": {"on_each_member's_sign": {"agree": 5, "disagree": 0}, "on_each_pair's_order": {"agree": 10, "disagree": 0}}, "r²SCAN against r²SCAN+rVV10": {"on_each_member's_sign": {"agree": 5, "disagree": 0}, "on_each_pair's_order": {"agree": 10, "disagree": 0}, "mean_difference": -1.6, "mean_absolute_difference_as_percent_of_the_mean_size": 0.8, "mean_absolute_difference_in_changes_between_members_as_percent_of_their_mean_size": 4.6}, "PBEsol against r²SCAN+rVV10": {"on_each_member's_sign": {"agree": 5, "disagree": 0}, "on_each_pair's_order": {"agree": 10, "disagree": 0}, "mean_difference": -22.4, "mean_absolute_difference_as_percent_of_the_mean_size": 7.0, "mean_absolute_difference_in_changes_between_members_as_percent_of_their_mean_size": 6.5}, "LDA against r²SCAN+rVV10": {"on_each_member's_sign": {"agree": 5, "disagree": 0}, "on_each_pair's_order": {"agree": 10, "disagree": 0}, "mean_difference": -7.6, "mean_absolute_difference_as_percent_of_the_mean_size": 2.6, "mean_absolute_difference_in_changes_between_members_as_percent_of_their_mean_size": 16.3}, "HSE06 against r²SCAN+rVV10": {"on_each_member's_sign": {"agree": 5, "disagree": 0}, "on_each_pair's_order": {"agree": 10, "disagree": 0}, "mean_difference": -0.4, "mean_absolute_difference_as_percent_of_the_mean_size": 1.1, "mean_absolute_difference_in_changes_between_members_as_percent_of_their_mean_size": 9.2}}}]}